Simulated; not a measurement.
{"formula": "LaRhAg", "space_group": "Pmma", "property": "relaxed structure and formation energy", "method": {"name": "r²SCAN", "program": "dft", "known_error": "On alloys and other crystals with few anions or none in our tests, it missed measured formation enthalpies by 0.05 eV per atom and volumes by 1.5% on average. Its competing phases and elements may have used any of our builds. Put on one zero, their energies agreed within 0.13 meV per atom in nine of ten, but about one magnetic run in fifty ended in another state."}, "notes": ["A learned potential took the relaxation's first steps, and DFT finished it. No distortion of lower symmetry was looked for, except any that an order of spins or orbitals brings, so the crystal may be unstable against one.", "The hull is built from a list of measured and predicted phases of these elements, in the same method. Most of those were relaxed by a learned potential and then loosely by DFT, which in a few left the potential's cell as it was.", "In our tests the cohesive energies of 22 transition metals missed by 0.4 eV per atom on average, and a compound carries its elements' errors in proportion.", "The states at the Fermi level are averaged over about 0.1 eV.", "The formation energy is relative to double hcp La, fcc Rh and fcc Ag.", "Our list of phases has no other structure of this formula, so none was compared."], "values": {"formation_energy_eV_per_atom": -0.459, "energy_above_hull_meV_per_atom": 93, "cohesive_energy_eV_per_atom": 4.54, "band_gap_eV": 0.0, "states_at_fermi_level_per_eV_per_atom": 0.56, "unenhanced_sommerfeld_coefficient_mJ_per_K2_per_mol_of_atoms": 1.31, "density_g_per_cm3": 8.21, "volume_Å3_per_atom": 23.59, "magnetic_order": "none", "dimensions_of_bonding": 3, "is_polar": false, "nearest_neighbours_Å": {"Rh–Rh": 2.65, "Ag–Ag": 2.7, "La–Rh": 3.0}, "neighbours": {"La": "6 Rh (4 at 3.00 and 2 at 3.19 Å), 4 Ag at 3.37 Å and 2 La at 3.86 Å", "Rh": "2 Rh at 2.65 Å, 1 Ag at 2.71 Å and 6 La (4 at 3.00 and 2 at 3.19 Å)", "Ag": "2 Ag at 2.70 Å, 1 Rh at 2.71 Å and 4 La at 3.37 Å"}, "lowest_mixture_of_other_formulas": [{"formula": "La14Ag51", "space_group": "P-6", "share_of_atoms": 0.425, "formation_energy_eV_per_atom": -0.253, "structure_is_from": "the Materials Project"}, {"formula": "LaRh", "space_group": "P6_3/mmc", "share_of_atoms": 0.301, "formation_energy_eV_per_atom": -0.812, "structure_is_from": "Alexandria"}, {"formula": "LaRh2", "space_group": "Fd-3m", "share_of_atoms": 0.275, "formation_energy_eV_per_atom": -0.731, "structure_is_from": "the Materials Project"}], "energy_above_that_mixture_meV_per_atom": 93}, "structure": {"cell": {"a": 4.201, "b": 3.86, "c": 8.73}, "sites": [["La", "2e", 0.25, 0, 0.1986], ["Rh", "2f", 0.25, 0.5, 0.9074], ["Ag", "2f", 0.25, 0.5, 0.5968]], "relaxed_in": "r²SCAN", "before_relaxation": {"source": "a calculated one from the Alexandria database", "space_group": "Pmma", "cell": {"a": 4.228, "b": 3.823, "c": 8.902}, "sites": [["La", "2e", 0.25, 0, 0.1952], ["Rh", "2f", 0.25, 0.5, 0.9053], ["Ag", "2f", 0.25, 0.5, 0.5976]]}}, "notes_on_the_results": {"notes": ["No lower state came from starting with parallel or opposed spins."]}, "run_times": {"relaxation_and_ground_state": ["The learned potential PET-MAD, first guess at the structure, which DFT may not use (6 atoms): 11 s on 4 vCPUs (Intel Xeon).", "r²SCAN single point, 11 runs: from 12 s (6 atoms, 224 k-points, light settings) to 57 s (12 atoms, 112 k-points, spin-polarised, light settings) on 4 vCPUs (Intel Xeon), summing to 5.6 min.", "r²SCAN single point (12 atoms, 108 k-points, spin-polarised, light settings): 7 s on 16 vCPUs (AMD EPYC).", "r²SCAN relaxation (6 atoms, 252 k-points, 7 steps): 45 s on 4 vCPUs (Intel Xeon).", "r²SCAN relaxation (6 atoms, 576 k-points, 5 steps): 22 s on 16 vCPUs (Intel Xeon).", "r²SCAN single point with band energies (6 atoms, 320 k-points, bands at 285 k-points): 14 s on 16 vCPUs (Intel Xeon).", "Together these used 38 vCPU-minutes."]}}